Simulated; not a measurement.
{"formula": "La3ZnN", "space_group": "P4/mbm", "property": "relaxed structure and formation energy", "method": {"name": "r²SCAN+rVV10", "program": "dft"}, "notes": ["A learned potential took the relaxation's first steps, and DFT finished it. No distortion of lower symmetry was looked for, except any that an order of spins or orbitals brings, so the crystal may be unstable against one.", "The hull is built from a list of measured and predicted phases of these elements, in the same method. Most of those were relaxed by a learned potential and then loosely by DFT, which in a few left the potential's cell as it was.", "The states at the Fermi level are averaged over about 0.1 eV.", "A label such as La1 counts that element's sites, in the structure's order.", "The formation energy is relative to double hcp La, hcp Zn and N₂ molecules."], "structure": {"cell": {"a": 7.033, "c": 5.166}, "sites": [["La", "2a", 0, 0, 0], ["La", "4h", 0.1983, 0.6983, 0.5], ["Zn", "2d", 0, 0.5, 0], ["N", "2b", 0, 0, 0.5]], "relaxed_in": "r²SCAN+rVV10", "before_relaxation": {"source": "a calculated one from the Alexandria database", "space_group": "P4/mbm", "cell": {"a": 7.054, "c": 5.206}, "sites": [["La", "2a", 0, 0, 0], ["La", "4h", 0.1958, 0.6958, 0.5], ["Zn", "2d", 0, 0.5, 0], ["N", "2b", 0, 0, 0.5]]}}, "values": {"formation_energy_eV_per_atom": -0.779, "energy_above_hull_meV_per_atom": 38, "cohesive_energy_eV_per_atom": 4.61, "band_gap_eV": 0.0, "states_at_fermi_level_per_eV_per_atom": 0.81, "unenhanced_sommerfeld_coefficient_mJ_per_K2_per_mol_of_atoms": 1.92, "density_g_per_cm3": 6.45, "volume_Å3_per_atom": 25.55, "magnetic_order": "none", "dimensions_of_bonding": 3, "is_polar": false, "nearest_neighbours_Å": {"La–N": 2.54, "La–Zn": 3.25}, "neighbours": {"La1": "2 N at 2.58 Å (180° apart), 4 Zn at 3.52 Å and 8 La at 3.62 Å", "La2": "2 N at 2.54 Å (157° apart), 4 Zn (2 at 3.25 and 2 at 3.96 Å) and 9 La (4 at 3.59, 4 at 3.62 and 1 at 3.95 Å)", "Zn": "12 La (4 at 3.25, 4 at 3.52 and 4 at 3.96 Å)", "N": "6 La (4 at 2.54 and 2 at 2.58 Å) [NLa₆ octahedron]"}, "lowest_mixture_of_other_formulas": [{"formula": "La4N3", "space_group": "R-3m", "share_of_atoms": 0.467, "formation_energy_eV_per_atom": -1.388, "structure_is_from": "OQMD"}, {"formula": "La2Zn", "space_group": "I4/mmm", "share_of_atoms": 0.4, "formation_energy_eV_per_atom": -0.233, "structure_is_by_analogy": true}, {"formula": "LaZn", "space_group": "Pm-3m", "share_of_atoms": 0.133, "formation_energy_eV_per_atom": -0.319, "structure_is_from": "the Materials Project"}], "energy_above_that_mixture_meV_per_atom": 4}, "notes_on_the_results": {"notes": ["The crystal lies 38 meV per atom above another structure of this formula, one from OQMD in space group Pnma. That structure has a formation energy of −0.817 eV per atom and 25.5 Å³ per atom, and is listed with 20 atoms in its primitive cell. On its own mesh of k-points, that structure's gap is zero in r²SCAN+rVV10.", "No lower state came from starting with parallel or opposed spins. The first, coarse run had moments, which died in the relaxation."], "on_the_method": {"known_error": "On compounds with a large volume per atom in our tests, it missed measured formation enthalpies by 0.06 eV per atom and volumes by 1.7% on average. Its competing phases and elements may have used any of our builds. Put on one zero, their energies agreed within 0.13 meV per atom in nine of ten, but about one magnetic run in fifty ended in another state."}}, "run_times": {"relaxation_and_ground_state": ["The learned potential PET-MAD, first guess at the structure, which DFT may not use (10 atoms): 8 s on 4 vCPUs (AMD EPYC).", "r²SCAN+rVV10 single point, 9 runs (10 atoms): from 18 s (175 k-points, light settings) to 36 s (175 k-points, spin-polarised, light settings) on 4 vCPUs (Intel Xeon), summing to 4.5 min.", "r²SCAN+rVV10 single point, 10 runs (spin-polarised, light settings): from 20 s (10 atoms, 175 k-points) to 37 s (20 atoms, 64 k-points) on 16 vCPUs (Intel Xeon), summing to 4.8 min.", "r²SCAN+rVV10 relaxation, 2 runs (10 atoms, 144 k-points, spin-polarised, 5 steps): 34 to 52 s each on 16 vCPUs (Intel Xeon).", "r²SCAN+rVV10 single point with band energies (10 atoms, 160 k-points, bands at 108 k-points): 13 s on 16 vCPUs (Intel Xeon).", "Together these used 2.0 vCPU-hours."]}}